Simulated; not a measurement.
{"property": "capture of carriers at a defect's level", "host": "monoclinic HfO₂", "formula": "HfO2", "space_group": "P2_1/c", "defect": "N on a site of O next to an interstitial Li", "symbol": "N_O–Li_i", "level": "(0/-1)", "lies_on": "site 1 of O's 2 kinds (4 Hf at a mean 2.20 Å in the crystal)", "series": ["Capture at the levels of N_O–Li_i in monoclinic HfO₂", "Capture at the (0/-1) level of N_O in monoclinic HfO₂, alone and with a neighbouring defect", "Capture at the (0/-1) level of Li_i in monoclinic HfO₂, alone and with a neighbouring defect"], "method": "Every value is calculated by DFT, and not measured, in our plane-wave PAW DFT code. Each is under its method's name: the screened hybrid HSE06; DD-r²SCAN, which is r²SCAN with a share of 1/ε∞ = 0.22 of unscreened exact exchange; the middle-range hybrid HISS; or plain r²SCAN, whose gap is too narrow. The cell has 144 sites, on r²SCAN's lattice, with one mean-value k-point and smooth cutoffs centred on 510 eV (HSE06 and HISS) and 540 eV (DD-r²SCAN and r²SCAN). Each charge's start came from a search of many sites, shapes and spins in r²SCAN and HSE06, on an earlier build. HSE06 relaxed those starts. To find two states that a downhill path joins, one charge's structure is then given the other charge and relaxed. Each method relaxed both states at those spins, and followed each along the line through the minima, with closed shells kept unpolarised. Lower electronic states were searched for at both minima's structures, and not at the other points. The points take a looser SCF tolerance than the default, which moved a test's energy by under 0.2 meV. Where the carrier leaves its orbital on the defect, the difference of the two curves is extended as a straight line. Levels have Kumagai and Oba's correction (Phys. Rev. B 89, 195205), and count from that method's own band edges. The ions beyond the cell are added, as a second vibration that a point charge displaces, to the relaxation energies, Huang–Rhys factors, light, barriers and cross-sections. Cross-sections follow Alkauskas, Yan and Van de Walle (Phys. Rev. B 90, 075202), on each method's anharmonic curves. All take HSE06's electron–phonon coupling with the bands within 26 meV of the edge, uncorrected for the cell's charge, and a point charge's Sommerfeld factor at HSE06's harmonic mean mass. That analysis is by our own code. There is no spin–orbit coupling, dispersion term, vibrational entropy or narrowing of the gap by vibrations.", "lab_check": {"result": "This kind missed most of the marks that were set before it was compared with measurements. Only its levels passed. The figures are HSE06's, mostly for Si, Ge and GaN, and no gate oxide or silicon nitride was checked.", "levels": "Passed in HSE06 and DD-r²SCAN, and missed in the other two. 55 of 57 were found, and missed by 0.13 eV on average (10% of the gap), and by up to 0.67. DD-r²SCAN's missed by 0.13, HISS's by 0.18 and r²SCAN's by 0.28. Differences within a host missed by 0.14 eV, which is 90% of their mean size, though those over 0.2 eV had the right sign in 93% of pairs. The only three in oxides (Ga₂O₃ and ZnO) were all about 0.4 eV too shallow (34 to 71% of their depth). HSE06's gaps of GaN and AlN are 8% too narrow, and the other hybrids' 5 to 16% too wide. Oxides' gaps may be further off.", "relaxation_energies": "Missed. 20 were too large by 0.17 eV on average (53% of the measured mean), as an offset and not a factor, and the other hybrids' were larger still. In GaN about 0.07 eV of that comes from how the measured ones are defined. Changes within a host were good to 28%, and those over 0.1 eV had the right sign in 96% of pairs. Ten phonon energies were 37% too low, largely as they leave out the ions beyond the cell.", "light": "Missed. All 16 energies were too low, by 0.45 eV on average (17%; DD-r²SCAN's missed by 12% and HISS's by 11%) and by up to 1.3 in ZnO, though changes over 0.2 eV within a host all had the right sign. Ten widths in GaN were within 11% on average, but their order was unreliable.", "cross_sections": "Missed badly. 30 of 44 got a value. The 16 that release under three times their relaxation energy were off by a median factor of 10, and by up to 10⁵. The other 14 were off by a median factor of about 6,000, and by up to 10¹⁰ or more, nearly all too low, as were all 7 at attractive centres.", "barriers": "Missed. The cross-sections' own had a value for only 11, which missed by 0.02 eV on average, or as much as their size. Of the 16 classical barriers on the curves, 8 were under 0.1 eV, and the rest were 0.12 to 2.3 eV. So a high barrier or a small cross-section here doesn't show that the real capture is slow."}, "known_error": "A random sample, of 69 levels of 25 defects, was repeated in HSE06 in a cell about twice as large, at one k-point. In gaps over 2 eV the levels moved by 0.3% of the gap on average, the relaxation energies by 1.5% of their mean and the barriers by 5% of theirs. In narrower gaps those were 1.3%, 7% and 27%, the last mostly in a few cases. Cross-sections typically moved under twofold, but at worst by over 10⁵ (in Ge). By the later, fuller set of those repeats, about one in nine distances between the minima, and one in seven Huang–Rhys factors, moved by 10% or more. Searching 26 crossings in all coordinates changed their barriers by about 20% of their mean, and lowered 5 by over 0.1 eV. In a small cell, VASP's HSE06 repeated 172 sums of the two relaxation energies to 0.3% of their mean in the wider gaps, and to 0.5% in the narrower. In one more it ended in another electronic state, and was 55% higher. A barrier that rests on an extended curve is rough. Searching 61 defects again, with three times the random moves, found a lower state at 7 of their 183 stable charges (4%).", "definitions": "Q is the mass-weighted distance along the straight line from the higher charge's minimum (x = 0) to the lower's (x = 1). A charge's relaxation energy is its energy at the other's structure above its own minimum. Its phonon energy is from the cell's curvature along Q about that minimum, and its Huang–Rhys factor counts the phonons in its relaxation. A barrier on the curves is the least classical energy at which the two states meet, with the carrier at its band's edge. Tunnelling or a crossing off the line can make a real activation energy far lower, and a repulsive centre's field adds to it. Marcus's is (released − λ)²/4λ, for the mean relaxation energy λ, where the two are within twofold. A capture is inverted if it releases more than the final charge's relaxation energy. Light's energies are vertical ones, between the level and that band's edge. They're given where they lie in the gap and both charges keep the carrier on the defect, and don't show that it glows. A width is at half height, for a Gaussian. It takes one vibration along the line for all those in the cell, and so is narrower than they would give wherever soft and stiff ones both take part. A cross-section is for direct capture by many phonons alone, into one final structure, and is the coefficient over √(3kT/m), with the density-of-states mass. It leaves out capture through excited or hydrogen-like states, other vibrations, Auger capture and light, so a real one can be far larger. The carrier is taken to be in its band, though many oxides trap holes by themselves. A host's atom between the sites, with an empty site beside it, has sometimes just swung aside by about 1 Å, with its bonds whole. A small v is a vacancy.", "notes_with_values_in_HSE06_unless_they_name_another_method": ["In this host HSE06 traps a hole with no defect, about 0.11 eV from its band's edge. So a defect binds one only by as much as its level is deeper than that.", "Some of these results are doubtful; see the notes after them."], "band_gap_eV": {"HSE06": 5.72, "DD-r²SCAN": 6.58, "HISS": 6.58, "r²SCAN": 4.59}, "level_above_valence_band_eV": {"HSE06": 5.62, "DD-r²SCAN": 6.16, "HISS": 6.41, "r²SCAN": 4.77}, "distance_between_the_minima_u½Å": {"HSE06": 2.58, "DD-r²SCAN": 2.71, "HISS": 2.71, "r²SCAN": 2.39}, "longest_move_of_an_atom_Å": {"HSE06": 0.21, "DD-r²SCAN": 0.22, "HISS": 0.22, "r²SCAN": 0.2}, "part_of_each_relaxation_energy_from_ions_beyond_the_cell_eV": 0.28, "states": [{"charge": 0, "net_spin_μB": 0, "structure_in_HSE06": "One Li lies between the sites, with 3 O at 1.79 to 1.94 Å, 1 N at 2.08 Å and 4 Hf at 2.52 to 2.73 Å. One N lies on a 4-fold site of O, with 1 Li at 2.08 Å, 4 Hf at 2.14 to 2.23 Å and 5 O at 2.61 to 2.76 Å. Those two atoms are 2.08 Å apart.", "relaxation_energy_eV": {"HSE06": 1.1, "DD-r²SCAN": 1.2, "HISS": 1.22, "r²SCAN": 0.97}, "phonon_energy_meV": {"HSE06": 32, "DD-r²SCAN": 32, "HISS": 32, "r²SCAN": 31}, "Huang_Rhys_factor": {"HSE06": 29.0, "DD-r²SCAN": 32.0, "HISS": 32.0, "r²SCAN": 25.0}}, {"charge": -1, "net_spin_μB": 1, "structure_in_HSE06": "One Li lies between the sites, with 3 O at 1.80 to 2.03 Å, 1 N at 2.03 Å and 6 Hf at 2.51 to 2.81 Å. One N lies on a 4-fold site of O, with 1 Li at 2.03 Å, 4 Hf at 2.13 to 2.23 Å and 5 O at 2.62 to 2.76 Å. Those two atoms are 2.03 Å apart.", "relaxation_is_a_rough_one_from_an_extended_curve_in": "HSE06, DD-r²SCAN, HISS and r²SCAN", "relaxation_energy_eV": {"HSE06": 0.87, "DD-r²SCAN": 0.98, "HISS": 1.0, "r²SCAN": 0.83}, "phonon_energy_meV": {"HSE06": 29, "DD-r²SCAN": 30, "HISS": 30, "r²SCAN": 26}, "Huang_Rhys_factor": {"HSE06": 23.0, "DD-r²SCAN": 27.0, "HISS": 27.0, "r²SCAN": 24.0}}], "electron_capture": {"reaction": "N_O–Li_i(0) + e⁻ → N_O–Li_i(-1)", "centre": "neutral", "energy_released_eV": {"HSE06": 0.09, "DD-r²SCAN": 0.42, "HISS": 0.16, "r²SCAN": -0.18}, "barrier_rests_on_an_extended_curve_in": "HSE06, DD-r²SCAN, HISS and r²SCAN", "barrier_on_the_curves_eV": {"HSE06": 0.19, "DD-r²SCAN": 0.09, "HISS": 0.19, "r²SCAN": 0.31}, "Marcus's_barrier_eV": {"HSE06": 0.2, "DD-r²SCAN": 0.1, "HISS": 0.2, "r²SCAN": 0.33}, "absorbed_light_that_frees_the_carrier_eV": {"HSE06": 1.2, "DD-r²SCAN": 1.63, "HISS": 1.39, "r²SCAN": 0.79}, "direct_multiphonon_cross_section_at_300_K_cm²": {"HSE06": 5.4e-17, "DD-r²SCAN": 3.2e-15, "HISS": 5.5e-17, "r²SCAN": 1.6e-19}, "its_range_among_the_hybrids_in_decades": 1.8, "in_HSE06": {"coupling_eV_per_u½Å": 0.065, "coupling_taken_at": "N_O–Li_i(-1)", "Sommerfeld_factor_at_300_K": 1.0, "coefficient_at_300_K_cm³_per_s": 5.1e-10, "cross_section_cm²": {"150 K": 1.7e-18, "450 K": 2.5e-16}, "its_activation_energy_near_300_K_eV": 0.11}}, "hole_capture": {"reaction": "N_O–Li_i(-1) + h⁺ → N_O–Li_i(0)", "centre": "attractive", "energy_released_eV": {"HSE06": 5.62, "DD-r²SCAN": 6.16, "HISS": 6.41, "r²SCAN": 4.77}, "barrier_on_the_curves_eV": {"HSE06": "over 2.5", "DD-r²SCAN": "over 2.5", "HISS": "over 2.5", "r²SCAN": "over 2.5"}, "Marcus's_barrier_eV": {"HSE06": "over 2.5", "DD-r²SCAN": "over 2.5", "HISS": "over 2.5", "r²SCAN": "over 2.5"}, "emitted_light_eV": {"HSE06": 4.52, "DD-r²SCAN": 4.95, "HISS": 5.19, "r²SCAN": 3.8}, "its_width_at_0_K_eV": {"HSE06": 0.54, "DD-r²SCAN": 0.56, "HISS": 0.57, "r²SCAN": 0.53}, "doubts_on_the_cross_section": "In HSE06 the capture releases over three times its relaxation energy, where one vibration gives far too little, and other routes usually take over. An attractive centre often captures much faster through its hydrogen-like states.", "direct_multiphonon_cross_section_at_300_K_cm²": {"HSE06": "under 1e-24", "DD-r²SCAN": "under 1e-24", "HISS": "under 1e-24", "r²SCAN": "under 1e-24"}, "in_HSE06": {"coupling_eV_per_u½Å": 0.0062, "coupling_taken_at": "N_O–Li_i(-1)", "Sommerfeld_factor_at_300_K": 15.0}}, "agreement_between_methods": {"the_level_lies": {"in the gap's upper half": "HSE06, DD-r²SCAN and HISS", "outside the gap": "r²SCAN"}, "the_lower_barrier_on_the_curves_is": {"the electron's": "HSE06, DD-r²SCAN, HISS and r²SCAN"}, "the_electron's_capture_is": {"not inverted": "HSE06, DD-r²SCAN, HISS and r²SCAN"}, "the_hole's_capture_is": {"inverted": "HSE06, DD-r²SCAN, HISS and r²SCAN"}, "range_of_λ_among_the_hybrids_as_percent_of_its_mean": 12}, "atoms_in_HSE06": {"orbital_that_takes_the_carrier": "By Löwdin's projections at x = 0.5 and one k-point, which can make like atoms differ, it has 26% on Hf7 (mostly d), 14% on Hf2 (mostly d) and 12% on Hf6 (mostly d), and 11% on the half of the atoms that is furthest from the defect.", "bonds_and_near_distances_that_change_most_Å_from_0_to_-1": ["Hf2–Hf7 3.49 → 3.34", "Hf8–O6 2.255 → 2.103", "Hf7–Li1 2.892 → 2.799", "O3–Li1 1.942 → 2.030", "Hf7–O9 2.126 → 2.205", "Hf3–Li1 2.880 → 2.811", "Hf7–O8 2.044 → 2.108"], "columns": "atom | place at x = 0, in Å from the defect's middle | move to x = 1, in Å | moments at x = 0 and 1, in μB | Bader charges likewise", "nearest_atoms": ["Li1 | -0.51 -0.44 -0.79 | -0.03 0.00 0.08 | 0.00 0.06 | 0.86 0.84", "N1 | 0.51 0.44 0.79 | -0.03 0.01 0.01 | 0.00 0.01 | -1.84 -1.85", "O1 | -1.32 -1.75 0.12 | -0.08 -0.01 0.05 | 0.00 0.03 | -1.42 -1.43", "O2 | -1.81 0.80 -0.86 | -0.02 0.01 0.01 | 0.00 0.01 | -1.42 -1.42", "O3 | 0.93 0.36 -1.83 | 0.01 0.05 0.01 | 0.00 0.03 | -1.44 -1.46", "Hf1 | -0.07 2.02 -0.53 | 0.01 0.00 0.00 | 0.00 0.01 | 2.69 2.68", "Hf2 | 2.13 -0.64 -0.11 | -0.06 -0.03 -0.02 | 0.00 0.15 | 2.71 2.61", "Hf3 | -0.52 -1.05 2.03 | -0.02 0.00 0.01 | 0.00 0.01 | 2.74 2.73", "Hf4 | 1.63 1.47 2.42 | 0.00 -0.01 -0.01 | 0.00 0.00 | 2.73 2.73", "O4 | 2.90 0.00 1.75 | -0.01 -0.01 -0.01 | 0.00 0.00 | -1.36 -1.36", "O5 | 1.03 3.04 1.07 | 0.01 0.00 -0.01 | 0.00 0.00 | -1.41 -1.41", "Hf5 | -3.10 -0.67 -0.11 | -0.01 0.00 0.01 | 0.00 0.02 | 2.76 2.74", "O6 | 1.44 -2.13 -1.56 | 0.19 -0.06 -0.09 | 0.00 0.06 | -1.42 -1.47", "O7 | -0.86 -2.55 -2.45 | 0.03 -0.07 -0.05 | 0.00 0.02 | -1.37 -1.39", "Hf6 | 0.36 -1.12 -3.28 | 0.02 0.00 0.06 | 0.00 0.13 | 2.74 2.66", "Hf7 | -0.10 -3.30 -0.58 | 0.03 0.10 -0.05 | 0.00 0.27 | 2.77 2.54", "O8 | -1.83 -4.35 -0.87 | -0.01 0.02 0.00 | 0.00 0.01 | -1.36 -1.36", "O9 | 0.54 -4.76 0.83 | 0.01 0.02 0.00 | 0.00 0.01 | -1.41 -1.41", "Hf8 | 2.54 -3.69 -2.75 | 0.00 -0.01 -0.02 | 0.00 0.03 | 2.77 2.76"]}, "curves_in_HSE06": {"columns": "x | Q in u½Å | the cell's energy in eV above its own minimum, of N_O–Li_i(0) | of N_O–Li_i(-1). Brackets mark a point that the curve leaves out, as one charge's electrons are changing their state there or before it, and a dash one that wasn't obtained.", "points": ["-1.83 | -4.72 | 2.600 | (2.753)", "-1.34 | -3.45 | 1.398 | (1.577)", "-0.87 | -2.25 | 0.597 | (0.796)", "-0.42 | -1.07 | 0.138 | (0.351)", "0.00 | 0.00 | 0.000 | (0.216)", "0.25 | 0.64 | 0.050 | (0.232)", "0.50 | 1.29 | 0.202 | 0.140", "0.75 | 1.93 | 0.458 | 0.039", "1.00 | 2.58 | 0.818 | 0.000", "1.48 | 3.82 | 1.822 | 0.173", "1.89 | 4.87 | 2.982 | 0.619", "2.31 | 5.95 | 4.507 | 1.412", "2.75 | 7.08 | 6.422 | 2.610"]}, "repeats": {"HSE06_in_96_sites_at_one_k_point": {"note": "A relaxation energy is a rough one, from an extended curve.", "level_above_valence_band_eV": 5.61, "distance_u½Å": 2.61, "relaxation_energies_eV": [1.11, 0.87], "barriers_eV": {"hole": "over 2.5"}}, "HSE06_in_288_sites_at_one_k_point": {"note": "A relaxation energy is a rough one, from an extended curve.", "level_above_valence_band_eV": 5.61, "distance_u½Å": 2.75, "relaxation_energies_eV": [1.11, 0.84], "barriers_eV": {"hole": "over 2.5"}, "cross_sections_at_300_K_cm²": {"electron": 6.4e-17, "hole": "under 1e-24"}}}, "host_crystal": {"primitive_cell_Å": ["5.1136 0.0000 -0.0068", "0.0000 5.1816 0.0000", "-0.8647 0.0000 5.2237"], "supercell_matrix": [[-1, 2, -1], [1, 2, 1], [2, -1, -1]], "nearest_image_Å": 12.4, "means_over_directions_in_r²SCAN": {"optical_permittivity": 4.55, "static_permittivity": 17.6, "mean_longitudinal_optical_phonon_meV": 83}, "masses_of_one_band_and_valley_in_HSE06": {"electron": {"density_of_states": 1.6, "harmonic_mean": 1.3}, "hole": {"density_of_states": 3.1, "harmonic_mean": 2.7}}}, "notes_on_the_results": {"notes_with_values_in_HSE06_unless_they_name_another_method": ["This N_O–Li_i(0) lies 0.04 eV above the lowest that was found at that charge. The level between the two charges' lowest states is at 5.66 eV from the valence band's edge.", "N_O–Li_i(-1) is never the lowest charge (a negative U), by at least 0.02 eV: 0 and -2 are equal at 5.64 eV from the valence band's edge.", "In r²SCAN the level lies outside the gap, so one of the two charges would give up its carrier to a band."]}, "run_times": ["HSE06 relaxation and search for lower electronic states in our DFT code, 3 runs (145 atoms): 30 to 38 s each on one H100.", "HSE06 in our DFT code: both charges' relaxations, the points of both curves, and the searches for lower electronic states, 3 runs (97 to 289 atoms): 172 to 844 s each on one H100.", "HSE06 relaxation of the perfect supercell, and band edges in the primitive cell, in our DFT code, 3 runs (96 to 288 atoms): 12 to 42 s each on one H200.", "HSE06 electron–phonon couplings with the band edges in our DFT code, 2 runs (145 to 289 atoms): 119 to 525 s each on one H100.", "DD-r²SCAN in our DFT code: both charges' relaxations, the points of both curves, and the searches for lower electronic states (145 atoms): 288 s on one H100.", "DD-r²SCAN relaxation of the perfect supercell, and band edges in the primitive cell, in our DFT code (144 atoms): 17 s on one H200.", "HISS in our DFT code: both charges' relaxations, the points of both curves, and the searches for lower electronic states (145 atoms): 355 s on one H100.", "HISS relaxation of the perfect supercell, and band edges in the primitive cell, in our DFT code (144 atoms): 49 s on one H200.", "r²SCAN in our DFT code: both charges' relaxations, the points of both curves, and the searches for lower electronic states (145 atoms): 1,094 s on 32 vCPUs (Intel Xeon 6975P-C).", "r²SCAN relaxation of the perfect supercell, and band edges in the primitive cell, in our DFT code (144 atoms): 20 s on 32 vCPUs (AMD EPYC)."]}